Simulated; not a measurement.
{"formula": "RbBaScSi3O9", "space_group": "P2_1/c", "property": "point defect", "of": {"defect": "Si vacancy", "site": ["Si", "4e", 0.3698, 0.7357, 0.058]}, "method": {"name": "r²SCAN supercell at one k-point, searched from several starting structures in PBEsol, corrected for its size, and set against HSE06's band edges", "program": "VASP 6.6.1, with our DFT code for the band edges and the permittivity, and pydefect 0.10.1 for the correction"}, "notes": ["Each charge's spin was chosen at a k-point that splits degenerate levels, and in PBEsol unless another came close there, so a higher one may be the true one. Only the nearest neighbours are listed, so longer bonds may be left out.", "The remaining notes are on the crystal's structure and ground state.", "The gap in r²SCAN is typically 20 to 30% too narrow, by our tests."], "caution": "Some of these results are doubtful; see the notes after them.", "structure": {"cell": {"a": 6.97, "b": 10.226, "c": 13.758, "beta": 120.36}, "sites": [["Rb", "4e", 0.1648, 0.0537, 0.4207], ["Ba", "4e", 0.1711, 0.0588, 0.9122], ["Sc", "4e", 0.4777, 0.5039, 0.7343], ["Si", "4e", 0.1155, 0.2482, 0.6229], ["Si", "4e", 0.2503, 0.7465, 0.816], ["Si", "4e", 0.3698, 0.7357, 0.058], ["O", "4e", 0.0092, 0.2478, 0.2067], ["O", "4e", 0.0998, 0.7149, 0.0048], ["O", "4e", 0.1939, 0.1072, 0.1107], ["O", "4e", 0.2408, 0.6297, 0.7364], ["O", "4e", 0.2793, 0.1275, 0.6536], ["O", "4e", 0.3014, 0.6069, 0.295], ["O", "4e", 0.4097, 0.706, 0.9498], ["O", "4e", 0.44, 0.6132, 0.5899], ["O", "4e", 0.4945, 0.1252, 0.352]], "relaxed_in": "r²SCAN", "starting_structure": "a measured one from the Crystallography Open Database"}, "values": {"stable_charges": null, "transition_levels": null, "formation_energy_with_fermi_level_at_valence_band_top_eV": null, "formation_energy_with_fermi_level_in_mid_gap_eV": null}, "ground_state": {"method": "r²SCAN", "program": "our DFT code", "energy_above_hull_meV_per_atom": 0, "magnetic_order": "none"}, "notes_on_the_results": {"notes": ["Charges from +2 to −4 were calculated, in a supercell of 120 atoms whose images lie 12.4 Å apart. There, at one mean-value k-point, away from Γ, VASP relaxed 66 defect structures with PBEsol, and then, with r²SCAN, the best at each charge that the defect held. A relaxation stops, often at its first step in the second functional, once it is predicted to gain under 4 meV more in the first or 8 meV in the second, and that gain is counted. One that runs out of steps may have up to 50 meV left. The size correction (after Kumagai and Oba) uses a static permittivity of 8.5 to 10.1 by axis. Of three sites it is on the one that is lowest at a charge of −4, by 0.45 and 0.96 eV in PBEsol. Its other charges were started only there, and on another site its levels may differ.", "The band edges are HSE06's, by our DFT code, 6.5 eV apart. Aligned by the mean electrostatic potential, HSE06's valence-band top lies 0.80 eV below r²SCAN's, and its conduction-band bottom 0.24 eV above r²SCAN's, whose gap is 5.46 eV with the supercell's settings. Unless it is said below, a deep level stays put while those edges move, so its depth changes by that edge's shift.", "The defect's levels aren't settled, since at a charge of −2 a run didn't finish or didn't settle.", "The study goes on without counting those runs of the defect, so none of the numbers below is settled. As the Fermi level rises through the gap, the defect's charge goes from +2 to +1, then 0, then −1, then −2, then −4. (+2/+1) lies 0.98 eV above the valence-band top and 5.53 eV below the conduction-band bottom. (+1/0) lies 2.31 eV above the valence-band top and 4.19 eV below the conduction-band bottom. (0/−1) lies 3.05 eV above the valence-band top and 3.45 eV below the conduction-band bottom. (−1/−2) lies 3.08 eV above the valence-band top and 3.42 eV below the conduction-band bottom. (−2/−4) lies 3.64 eV above the valence-band top and 2.86 eV below the conduction-band bottom. It takes more than one electron at once (negative U), and there the charge −3 lies 0.30 eV higher.", "At a charge of −4, one Si atom nearby moves 1.1 Å towards the site, and then has 4 O at 1.60 to 1.66 Å. At a charge of −2, one O atom nearby moves 1.4 Å, and then has 1 O at 1.48 Å, while one other O atom moves 0.8 Å. At a charge of −1, with one unpaired electron and 86% of the atoms' spin on two O, one O atom nearby moves 2.0 Å, into the empty site, and then has 1 O at 1.35 Å. At a charge of 0, with two unpaired electrons and 85% of the atoms' spin on two O, one O atom nearby moves 1.6 Å, into the empty site, and then has 1 O at 1.25 Å, while one other O atom moves 0.9 Å. At a charge of +1, with one unpaired electron and 93% of the atoms' spin on three O, one O atom nearby moves 1.7 Å, into the empty site, and then has 2 O at 1.35 Å.", "Formation energy, not settled: 4.77 eV with the Fermi level in mid-gap (1.85 eV at the valence-band top and −7.44 eV at the conduction-band bottom), under the conditions of growth that favour the defect most, with a chemical potential, counted from the element at 0 K, of −7.09 eV for Si, in equilibrium with O₂ gas at 1000 K and 1 bar and solid RbBaScSi₂O₇ from our own calculations. Under the conditions that favour it least, it costs 7.09 eV more. Where the energy is below zero, the defect would form until it had moved the Fermi level.", "At a charge of −4 the defect can capture a hole from the valence-band top, which frees 3.34 eV. Its luminescence isn't settled, since its levels aren't, so these numbers are only for information. The atoms then move, by 6.7 amu^½ Å in mass-weighted distance, and give 0.69 eV to phonons, so the emission peaks at 2.66 eV. Of that relaxation, 0.40 eV is the correction for the cell's size, mostly for the ions' polarisation beyond it. The motion and its forces are only those within the cell. By the forces that set off that motion, the phonons' mean energy is 66 meV, and so the Huang–Rhys factor is 10. That makes the band 0.50 eV wide at half its height in the cold, and 0.54 eV at 300 K. The two states' parabolas cross 2.6 eV up, which is the classical barrier to capture without light. Any error in HSE06's gap passes into these energies. This capture is at the level (−3/−4), 3.34 eV above the valence-band top and 3.16 eV below the conduction-band bottom. That isn't among the levels above, since the state at a charge of −3 misses being stable by 0.30 eV where it comes nearest. In that state, with one unpaired electron and 80% of the atoms' spin on one O, one Rb atom nearby moves 1.1 Å towards the site, and then has 9 O at 2.83 to 3.40 Å and 2 Si at 3.23 to 3.25 Å.", "At a charge of 0 and −2 at least one starting structure didn't settle, or rearranged the whole cell, and is left out. At a charge of −2 or above, the vacancy's holes can bond the anions around it in many ways. So further starting structures brought those anions together, or moved one towards the empty site. The most promising new structures, if any, were also relaxed in r²SCAN, and count where it finds them clearly lower. A still lower one isn't ruled out."], "on_the_method": {"known_error": "This sort of defect wasn't checked systematically, but donors' levels deeper than 0.1 eV were 0.4 eV from measured ones on average, and anion vacancies' 0.6 eV; formation energies were 0.5 eV off for Schottky and Frenkel pairs, nearly all in halides, and a like calculation of neutral oxygen vacancies was 0.8 eV off."}}, "run_times": {"this_property": ["Our DFT code, r²SCAN single point (60 atoms, 12 k-points): 15 s on 16 vCPUs (Intel Xeon).", "Our DFT code, HSE06 single point with band energies (60 atoms, 8 k-points, bands at 1 k-point): 5.2 min on 32 vCPUs (Intel Xeon).", "Our DFT code, r²SCAN single point with band energies (60 atoms, 36 k-points, bands at 4 k-points): 16 s on 16 vCPUs (AMD EPYC).", "Our DFT code, r²SCAN DFPT Γ-point phonons, permittivity and Born charges with their ground state (60 atoms, 12 k-points, further k-points of its own for the field's response): 4.9 min on 16 vCPUs (Intel Xeon).", "pydefect, finite-size charge corrections, 58 runs: 2 to 3 s each on 4 vCPUs, summing to 2.2 min.", "Its runs, timed or not, include those on the perfect crystal, and any on an element, but not those behind its hull of competing phases."]}}